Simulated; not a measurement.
{"formula": "SrCuMg(PO4)2", "space_group": "P-1", "property": "band gap", "method": {"name": "HSE06, without phonons or spin–orbit coupling", "program": "dft", "known_error": "In our tests on nine magnetic oxides of copper, HSE06's gap was always wider than the measured one, by 1.4 eV on average."}, "notes": ["Excitations within a partly filled d shell can absorb light far below this gap.", "Coordinates of k are in the reciprocal axes of the conventional cell.", "The remaining notes are on the crystal's structure and ground state.", "r²SCAN can choose the wrong magnetic order, or give one to a crystal that really has none."], "values": {"band_gap_eV": 4.33, "gap_type": "indirect", "valence_top_at": "zone-boundary point k = (0, 0, 0.5)", "conduction_bottom_at": "zone-boundary point k = (0, 0.5, 0)", "least_direct_gap_eV": 4.39, "least_direct_gap_at": "zone-boundary point k = (0, 0.5, 0)", "sizes_of_the_largest_moments_within_atomic_spheres_μB": {"Cu": 0.77}}, "structure": {"cell": {"a": 5.608, "b": 6.594, "c": 9.093, "alpha": 109.23, "beta": 101.69, "gamma": 99.38}, "sites": [["Sr", "2i", 0.2348, 0.2005, 0.4383], ["Cu", "2i", 0.1424, 0.8545, 0.0461], ["Mg", "2i", 0.4992, 0.4186, 0.15], ["P", "2i", 0.1097, 0.5732, 0.2559], ["P", "2i", 0.3429, 0.0275, 0.7991], ["O", "2i", 0.1181, 0.4029, 0.0919], ["O", "2i", 0.1224, 0.9347, 0.8562], ["O", "2i", 0.1388, 0.4806, 0.7022], ["O", "2i", 0.153, 0.8046, 0.2482], ["O", "2i", 0.2476, 0.9874, 0.6212], ["O", "2i", 0.3417, 0.5558, 0.3725], ["O", "2i", 0.4496, 0.1024, 0.1748], ["O", "2i", 0.4603, 0.2766, 0.9058]], "relaxed_in": "r²SCAN", "starting_structure": "a calculated one from the Materials Project"}, "ground_state": {"method": "r²SCAN", "program": "dft", "energy_above_hull_meV_per_atom": 11, "band_gap_eV": 1.7, "magnetic_order": "antiferromagnetic"}, "run_times": {"this_property": ["HSE06 single point with band energies (26 atoms, 30 k-points, bands at 6 k-points, spin-polarised): 2.3 min on 16 vCPUs (AMD EPYC)."]}}